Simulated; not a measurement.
{"formula": "Rb2Tl3GaBr6", "space_group": "C2/m", "property": "effective masses", "method": {"name": "r²SCAN+rVV10 without spin–orbit coupling or phonons, as the bare bands' conductivity masses, averaged over each edge's carriers at 300 K", "program": "The DFT code and BoltzTraP2 26.3.1", "known_error": "In our tests against HSE06 with spin–orbit coupling, r²SCAN's mean masses were 8% off for the electrons of 12 semiconductors and 13% off for the holes of nine, which were mostly too light."}, "notes": ["A carrier's mass is the harmonic mean over directions.", "The distance to the next band is the least at one k-point, among the states within 0.1 eV of the edge.", "Spin–orbit coupling on its heavy atoms can change the masses markedly.", "Coordinates of k are in the reciprocal axes of the conventional cell.", "The remaining notes are on the crystal's structure and ground state.", "Without spin–orbit coupling, the gap in r²SCAN+rVV10 of a halide of Tl or Pb is typically about 10% too narrow.", "With spin–orbit coupling a gap in r²SCAN+rVV10 is usually too narrow, so it needn't be nearer the real one than the gap without."], "values": {"electron_mass_mₑ": 0.5, "electron_masses_by_direction_mₑ": {"along b": 0.35, "along c": 0.37, "normal to the bc plane": 2.1}, "electron_density_of_states_mass_mₑ": 0.77, "effective_density_of_conduction_states_at_300_K_per_cm3": 1.7e+19, "conduction_bottom_at": "zone-boundary point k = (1, 0, 0)", "distance_to_the_next_conduction_band_eV": 0.47, "hole_mass_mₑ": 0.8, "hole_masses_by_direction_mₑ": {"along c": 0.51, "along b": 0.59, "normal to the bc plane": 13}, "hole_density_of_states_mass_mₑ": 1.6, "effective_density_of_valence_states_at_300_K_per_cm3": 5.1e+19, "valence_top_at": "near k = (0, 0.5, 0)", "distance_to_the_next_valence_band_eV": 0.61}, "structure": {"cell": {"a": 20.388, "b": 4.684, "c": 9.372, "beta": 103.35}, "sites": [["Rb", "4i", 0.3367, 0, 0.1693], ["Tl", "2a", 0, 0, 0], ["Tl", "4i", 0.3305, 0, 0.6612], ["Ga", "2c", 0, 0, 0.5], ["Br", "4i", 0.1572, 0, 0.5745], ["Br", "4i", 0.1656, 0, 0.0887], ["Br", "4i", 0.4947, 0, 0.736]], "relaxed_in": "r²SCAN+rVV10", "starting_structure": "a calculated one from the Alexandria database"}, "ground_state": {"method": "r²SCAN+rVV10", "program": "dft", "energy_above_hull_meV_per_atom": 74, "magnetic_order": "none"}, "run_times": {"this_property": ["r²SCAN+rVV10 single point with band energies, 6 runs (12 atoms, 24 k-points): from 9 s (bands at 34 k-points) to 37 s (bands at 320 k-points) on 16 vCPUs (Intel Xeon), summing to 1.8 min.", "BoltzTraP2, band interpolation and Boltzmann transport (12 atoms, 3 bands, 563 irreducible k-points): 25 s on 4 vCPUs (Intel Xeon).", "Together these used 30 vCPU-minutes."]}}